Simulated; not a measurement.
{"formula": "BeI2", "space_group": "Ibam", "property": "orbital make-up of the electronic states", "method": {"name": "r²SCAN+rVV10, with Löwdin's projections of the states", "program": "our DFT code", "known_error": "In our tests on 61 crystals, our DFT code and VASP agreed within 0.05 eV on a centre and 1 point on a share nine times in ten, but another choice of orbitals often changes a share by 10 to 60% of itself, and typically moves a centre by 0.1 eV, or by 0.3 for an early metal's d and 0.7 for a metal's p."}, "notes": ["Our DFT code projects the states on free atoms' orbitals, made orthogonal by Löwdin's method, and our own script averages over energy, so counts and shares are approximate.", "A shell's centre is the mean energy of the middle 80% of its filled states, over all its element's atoms, and its marks are the means around their 10% and 90% points. Its count includes its share of the bonds, so a formally empty shell has one too.", "Energies are from the valence-band top, and states are counted down to −17 eV. A shell may have gaps between its marks, so its centre is a mean and needn't be a level. Weight in a distant band can pull a mark far out, and the centre too.", "The shares of the highest filled and the lowest empty state are means over any states that are degenerate with them. Those within 0.3 eV can differ, since a flatter band nearby can outweigh that state.", "These states are calculated without spin–orbit coupling, which would split I 5p.", "The remaining notes are on the crystal's structure and ground state.", "A real form can lie above another if it is made at high pressure or temperature. DFT can also misrank two forms, as r²SCAN puts rutile above anatase, and hcp Co above bcc.", "The gap of a halide in r²SCAN+rVV10 is typically 25 to 35% too narrow, by our tests.", "With spin–orbit coupling a gap in r²SCAN+rVV10 is usually too narrow, so it needn't be nearer the real one than the gap without."], "caution": "Some of these results are doubtful; see the notes after them.", "structure": {"cell": {"a": 5.985, "b": 11.329, "c": 6.01}, "sites": [["Be", "4a", 0, 0, 0.25], ["I", "8j", 0.224, 0.1186, 0]], "relaxed_in": "r²SCAN+rVV10", "starting_structure": "a measured one from the Crystallography Open Database"}, "values": {"filled_shells": {"I 5p": {"electrons_per_atom": 5.1, "centre_eV": -1.66, "lower_mark_eV": -3.8, "upper_mark_eV": -0.3}}, "shares_within_0.3_eV_of_the_valence_band_top_percent": {"I 5p": 99, "the rest": 1}, "shares_within_0.3_eV_of_the_conduction_band_bottom_percent": {"I 5p": 20, "the rest": 80}, "shares_of_the_highest_filled_state_percent": {"I 5p": 99, "the rest": 1}, "shares_of_the_lowest_empty_state_percent": {"I 5p": 21, "the rest": 79}}, "ground_state": {"method": "r²SCAN+rVV10", "program": "our DFT code", "energy_above_hull_meV_per_atom": 13, "magnetic_order": "none"}, "notes_on_the_results": {"notes": ["The rest of the states lies in shells that aren't named, such as most elements' outer s, or in no orbital, as between the atoms. At the conduction-band bottom it is so large that the named shells are a poor description.", "The remaining notes are on the crystal's structure and ground state.", "The crystal lies 13 meV per atom above another structure of this formula, a measured one (COD 1526855) in space group I4_1/acd."]}, "run_times": {"this_property": ["Our DFT code, r²SCAN+rVV10 single point with density of states (6 atoms, 5×5×5 k-mesh, 11×11×11 k-mesh for the density of states): 15 s on 16 vCPUs (AMD EPYC)."]}}